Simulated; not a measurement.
{"formula": "NaLiMnTe2", "space_group": "P3m1", "property": "magnetic ground state among collinear orders", "method": {"name": "r²SCAN+rVV10", "program": "dft", "known_error": "On insulators without a U in our tests, it told rightly whether a magnet has a net moment or is an antiferromagnet in 124 of 135, missed measured ordered moments by 0.4 μB on average, and gave an order to 9 of 22 that really have none. Its competing phases and elements may have used any of our builds. Put on one zero, their energies agreed within 0.13 meV per atom in nine of ten, but about one magnetic run in fifty ended in another state."}, "notes": ["The moments are spins alone, and a site's is that within a sphere whose radius is about 0.4 of its atom's shortest bond.", "The values with spin–orbit coupling rest on a further run, with no atom moved and the spins started along c. All the others leave it out.", "Without a U, the gap in r²SCAN+rVV10 of a compound with moments on an open d shell can be several times too narrow.", "With spin–orbit coupling a gap in r²SCAN+rVV10 is usually too narrow, so it needn't be nearer the real one than the gap without."], "caution": "Some of these results are doubtful; see the notes after them.", "values": {"magnetic_order": "antiferromagnetic", "kind_of_order_is_decided_in_this_method": true, "net_moment_μB_per_formula_unit": 0.0, "site_moments_μB": {"Mn": [4.34, -4.34]}, "with_spin_orbit": {"sizes_of_spin_moments_μB": {"Mn": 4.34}}, "without_it_on_the_same_k_points": {"sizes_of_spin_moments_μB": {"Mn": 4.34}}, "list_of_orders": [{"order": "the ground state's order (spins opposed in 2/3 of the Mn–Mn pairs at 4.55 Å and none at 7.51 Å)", "energy_meV_per_magnetic_atom": -54}, {"order": "spins opposed in 2/3 of the Mn–Mn pairs at 4.55 Å and all at 7.51 Å", "energy_meV_per_magnetic_atom": -53}, {"order": "spins opposed in none of the Mn–Mn pairs at 4.55 Å and all at 7.51 Å", "energy_meV_per_magnetic_atom": -4.4}, {"order": "parallel spins", "energy_meV_per_magnetic_atom": 0}]}, "structure": {"cell": {"a": 4.523, "c": 7.513}, "sites": [["Na", "1a", 0, 0, 0], ["Li", "1b", "1/3", "2/3", 0.3365], ["Mn", "1c", "2/3", "1/3", 0.5923], ["Te", "1b", "1/3", "2/3", 0.7204], ["Te", "1c", "2/3", "1/3", 0.2347]], "relaxed_in": "r²SCAN+rVV10", "starting_structure": "a calculated one, made by putting other elements into a structure from the Materials Project or the Crystallography Open Database and relaxing it with the learned potential PET-OMat"}, "ground_state": {"method": "r²SCAN+rVV10", "program": "dft", "energy_above_hull_meV_per_atom": 0}, "notes_on_the_results": {"notes": ["By their coarse meshes of k-points, the list's energies can be several meV off.", "Spins are opposed in 2/3 of the Mn–Mn pairs at 4.52 Å. The spins form alternating (100) layers, 3.9 Å apart.", "This is the lowest state found from four collinear starts. The list's distances and energies, per Mn, are from rougher runs with fewer k-points, on the structure relaxed from parallel spins. With the two compared states relaxed and with the full k-points, this state lies 55 meV per Mn below parallel spins.", "By our own fit to the orders' energies, the Mn–Mn pairs at 4.55 Å favour opposed spins, yet this order has 1/3 of them parallel. So a non-collinear order, which this search leaves out, may be lower."]}}